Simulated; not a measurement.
{"material": "perovskite SrHfO₃, as a (001) film at +2% biaxial strain", "wanted": "its permittivity, soft modes and gap, as a capacitor's dielectric", "series": ["perovskite SrMO₃, as a (001) film at +2% biaxial strain: M changes", "perovskite SrHfO₃, as a (001) film under biaxial strain: the strain changes", "perovskite SrHfO₃, as a (hkl) film at +2% biaxial strain: the film's plane changes", "perovskite AHfO₃, as a (001) film at +2% biaxial strain: A changes"], "method": "Plane-wave PAW DFT in VASP 6.6.1 (a patched build, r10), at 0 K and without spin, in a neutral periodic cell, Sr₄Hf₄O₁₂. It has a cutoff of 600 eV, mostly the GW potentials, a correction for Pulay stress, and 16 k-points, moved a quarter of a step off Γ. The learned potential PET-MAD searched for distortions from 34 shaken starts, in 2 orientations, and PBEsol relaxed its lowest 3 minima and went on from the lowest. Each functional relaxed the atoms and the lattice itself, and went on downhill wherever a vibration at Γ was unstable, alone or with a strain, whose stiffness was taken from the learned potential. So only distortions with this cell's period were tried. The film is a bulk cell with no surfaces, which can stretch and shear out of its plane. Its strain is counted from the stress-free cell's lattice in the same functional, made cubic at its own volume, and is positive in tension. Force constants are by central differences: along all 57 directions in PBEsol, and along the soft and polar ones (12 in r²SCAN+rVV10 and 12 in the LDA) in the others, with PBEsol's between the rest. Optical permittivities and Born charges are by perturbation theory, which VASP doesn't have for meta-GGAs. So each permittivity that is labelled r²SCAN+rVV10 has that functional's structure and forces, but PBEsol's optical part and Born charges on that structure. For fields of 1 MV/cm, the atoms are relaxed at fixed strain under the field's forces on their zero-field Born charges, with the symmetry that the field leaves. Gaps are on a finer mesh through Γ. A hybrid's is for the r²SCAN+rVV10 structure, as PBEsol's gap there plus the hybrid's change from it on a coarse mesh. The dielectric-dependent hybrid is PBE0 with its share of exact exchange set to 1 over PBEsol's mean optical permittivity there.", "definitions": "Permittivities are relative and at fixed strain, for one domain with classical ions at 0 K, and have no part from moving walls, hopping defects or carriers. a, b and c are the conventional axes of the ideal perovskite structure, as this cell deforms them. Where it shears them, values along a, b and c are along the three perpendicular directions that lie nearest to them. A mean is a third of the trace. A numerical range is for every force constant being 0.1 eV/Å² stiffer or softer, and a permittivity is given as over a value where a direction that carries a dipole is too flat to resolve. The permittivity between two fields is the change in electric displacement over the change in field, each applied to the relaxed cell. An axis's soft mode is the lowest transverse vibration that gives at least a tenth of the ions' permittivity along it, or else the one that gives most. Where several give about a tenth, a slight change in the forces can change which that is. Even with no strain, a film's plane can split equal vibrations, and so their share. A negative frequency is an imaginary one. A polar distortion is one that allows a polarisation which the ions on their ideal sites wouldn't, and may be only a dopant's off-centring. Shifts are from the nearest ideal sites, less the anions' mean shift. Their polarisation has no part from the electrons, and includes that of the atoms that move around a dopant or vacancy, which isn't ferroelectricity. Space groups hold within 0.012 Å, and coordinations are Hoppe's effective ones. A cell's framework is the bonds of the cations on Hf's sites, up to 1.3 times each one's mean length. The cell counts as its phase while it keeps most of the ideal framework's bonds, gains few others, and keeps roughly its shape, so it may be tilted, distorted, or rebuilt around a dopant.", "known_errors": ["Against measurements, where the first method is judged by marks that were set beforehand. In these checks alone, a cell with any polar distortion counts as having a 1/ε of 0, since none of the measured crystals is ferroelectric.", "1/ε of zirconates, hafnates, scandates and like perovskites at room temperature, in r²SCAN+rVV10, PBEsol and the LDA: 22 values are off by a mean 10%, 13% and 11%, or with signs −2.5%, −8% and −2.3% (mark 20%). That passes.", "1/ε between undoped oxides or their axes, in r²SCAN+rVV10, PBEsol and the LDA: 20 changes are off by 23%, 24% and 26% of their mean size (mark 50%); the sign is right in 20, 20 and 20 of 20 (mark 80%). That passes. Scored again afterwards, with each polar cell's own permittivity: 20 changes are off by 24%, 26% and 26% of their mean size; the sign is right in 20, 19 and 20 of 20.", "Anatase's soft mode under strain, with no measurement on strained rutile, in r²SCAN+rVV10, PBEsol and the LDA: 3 changes are off by 113%, 121% and 62% of their mean size (mark 50%); the sign is right in 3, 3 and 3 of 3 (mark 100%). That misses.", "The permittivity in a field has no check against measurements for such oxides.", "Undoped oxides' soft modes at room temperature, in r²SCAN+rVV10, PBEsol and the LDA: 11 values are off by a mean 17%, 27% and 15%, or with signs −14%, −27% and −9% (mark 15%). That misses.", "Lattice constants from rutile to RuO₂, IrO₂ and SnO₂, in r²SCAN+rVV10, PBEsol and the LDA: 6 changes are off by 10%, 17% and 16% of their mean size (mark 20%); the sign is right in 6, 6 and 6 of 6 (mark 100%). That passes.", "Undoped oxides' lattice constants at room temperature, in r²SCAN+rVV10, PBEsol and the LDA: 12 values are off by a mean 0.2%, 0.3% and 1.2%, or with signs −0.2%, −0.3% and −1.2% (mark 0.5%). That passes.", "Undoped oxides' optical permittivity, which for the first method is PBEsol's on its structure, in r²SCAN+rVV10, PBEsol and the LDA: 7 values are off by a mean 15%, 16% and 15%, or with signs 15%, 16% and 15% (mark 10%). That misses.", "Undoped oxides' gaps, mostly optical ones, in HSE06, the dielectric-dependent hybrid, r²SCAN+rVV10, PBEsol and the LDA: 18 values are off by a mean 8%, 6%, 29%, 42% and 40%, or with signs −2.6%, 3.0%, −29%, −42% and −40% (mark 10%); 11 changes are off by 38%, 20%, 38%, 48% and 43% of their mean size (mark 50%); the sign is right in 10, 11, 10, 9 and 10 of 11 (mark 80%). That passes.", "A ferroelectric cell's permittivity is that of one frozen domain. So a dopant or strain that makes it more polar can lower it here, and yet raise it at room temperature, by bringing the Curie point nearer. No such permittivity has a check against measurements.", "A finer k-mesh moved a soft mode's force constant by up to 0.1 eV/Å² in rutile, anatase and SrTiO₃, which is about 3% of a permittivity of 100, and 30% of one of 1,000. Equivalent axes can differ by as much. Four cases were repeated whole on finer meshes, which moved their gaps by under 1%.", "In the first 63 repeats in Quantum ESPRESSO, with other potentials, PBEsol's 1/ε differed by a median 3%. Soft crystals differed more: KTaO₃'s permittivity was about 330 here and 2,500 there, and BaO's 109 and 75.", "The learned potential slightly favours polar forms. Of the first 135 cells that were searched again from another seed, two ended lower, by 1 and 4 meV per formula unit. "], "static_permittivity_normal_to_the_film": {"r²SCAN+rVV10": 25.7, "PBEsol": 28.3, "LDA": 26.2}, "static_permittivity_along_a_b_c": {"r²SCAN+rVV10": [38.4, 38.4, 25.7], "PBEsol": [42.3, 42.3, 28.3], "LDA": [37.1, 37.1, 26.2]}, "mean_static_permittivity": {"r²SCAN+rVV10": 34.2, "PBEsol": 37.6, "LDA": 33.4}, "principal_static_permittivities": {"r²SCAN+rVV10": [25.7, 31.1, 45.8], "PBEsol": [28.3, 35.2, 49.4], "LDA": [26.2, 31.7, 42.4]}, "optical_permittivity_along_a_b_c": {"PBEsol on the r²SCAN+rVV10 structure": [4.46, 4.46, 4.4], "PBEsol": [4.46, 4.46, 4.4], "LDA": [4.48, 4.48, 4.42]}, "normal to the film": {"static_permittivity's_numerical_range": {"r²SCAN+rVV10": [25.2, 26.3], "PBEsol": [27.6, 29.0], "LDA": [25.6, 26.8]}, "permittivity_between_fields_of_±1_MV_per_cm": {"r²SCAN+rVV10": 25.8, "PBEsol": 28.3, "LDA": 26.2}, "polarisation_gained_in_each_field_uC_per_cm2": {"r²SCAN+rVV10": [2.2, 2.2], "PBEsol": [2.41, 2.41], "LDA": [2.24, 2.24]}, "energy_stored_in_each_field_J_per_cm3": {"r²SCAN+rVV10": [1.1, 1.1], "PBEsol": [1.21, 1.21], "LDA": [1.12, 1.12]}}, "soft_mode_along_a_b_c_per_cm": {"r²SCAN+rVV10": [112, 112, 121], "PBEsol": [109, 109, 114], "LDA": [121, 121, 121]}, "its_share_of_the_ions'_permittivity": {"r²SCAN+rVV10": [0.27, 0.27, 0.32], "PBEsol": [0.28, 0.28, 0.34], "LDA": [0.25, 0.25, 0.31]}, "the_cell's_lowest_and_highest_optical_vibration_per_cm": {"PBEsol": [72, 789]}, "gap_eV": {"r²SCAN+rVV10": 4.61, "PBEsol": 4.03, "LDA": 4.0, "HSE06": 5.69, "dielectric-dependent hybrid": 6.21}, "dielectric-dependent_hybrid's_share_of_exact_exchange": 0.225, "space_group": {"r²SCAN+rVV10": "Pnma", "PBEsol": "Pnma", "LDA": "Pnma"}, "a_b_c_A": {"r²SCAN+rVV10": [4.157, 4.157, 4.026], "PBEsol": [4.153, 4.153, 4.021], "LDA": [4.117, 4.117, 3.985]}, "angles_deg": {"r²SCAN+rVV10": [90.0, 90.0, 90.0], "PBEsol": [90.0, 90.0, 90.0], "LDA": [90.0, 90.0, 90.0]}, "volume_per_formula_unit_A3": {"r²SCAN+rVV10": 69.56, "PBEsol": 69.35, "LDA": 67.56}, "mean_polar_shift_of_Hf_along_a_b_c_A": {"r²SCAN+rVV10": [0.0, 0.0, 0.0], "PBEsol": [0.0, 0.0, 0.0], "LDA": [0.0, 0.0, 0.0]}, "mean_angle_at_the_anions_that_join_octahedra_deg": {"r²SCAN+rVV10": 158.6, "PBEsol": 157.5, "LDA": 156.5}, "as_a_film": {"normal_along_a_b_c": [0.0, 0.0, 1.0], "mean_stress_in_the_plane_GPa": {"r²SCAN+rVV10": 6.7, "PBEsol": 6.4, "LDA": 6.8}, "energy_over_the_stress-free_cell_meV_per_formula_unit": {"r²SCAN+rVV10": 55.6, "PBEsol": 53.3, "LDA": 55.0}}, "what_explains_them_in_r²SCAN+rVV10": {"by_element": {"Sr": {"mean_bond_A": 2.728, "shortest_bond_A": 2.542, "coordination": 8.4, "largest_shift_A": 0.13, "mean_PBEsol_born_charge_along_a_b_c_e": [2.54, 2.54, 2.44]}, "Hf": {"mean_bond_A": 2.092, "shortest_bond_A": 2.062, "coordination": 6.0, "largest_shift_A": 0.0, "mean_PBEsol_born_charge_along_a_b_c_e": [5.66, 5.66, 5.82]}, "O": {"largest_shift_A": 0.45, "mean_PBEsol_born_charge_along_a_b_c_e": [-2.73, -2.73, -2.75]}}, "framework's_bonds": {"ideal": 24, "lost": 0, "new": 0}, "valence_edge": {"over_the_mean_potential_at_the_oxygen_cores_eV": 121.53, "elements'_shares": {"O": 0.94}}, "conduction_edge": {"over_the_mean_potential_at_the_oxygen_cores_eV": 126.14, "elements'_shares": {"Hf": 0.82, "Sr": 0.13, "O": 0.06}}}, "changes": {"from": "perovskite SrHfO₃, as a (001) film at 0% biaxial strain", "1000 over the static permittivity normal to the film": {"r²SCAN+rVV10": 2.0, "PBEsol": 1.3, "LDA": 1.5, "methods_agree_on_the_sign": "yes"}, "1000 over the mean static permittivity": {"r²SCAN+rVV10": -7.0, "PBEsol": -6.6, "LDA": -5.6, "methods_agree_on_the_sign": "yes"}, "the permittivity between fields of ±1 MV/cm normal to the film": {"r²SCAN+rVV10": -1.5, "PBEsol": -1.0, "LDA": -1.1, "methods_agree_on_the_sign": "yes"}, "the gap, in eV": {"r²SCAN+rVV10": -0.16, "PBEsol": -0.15, "LDA": -0.13, "HSE06": -0.16, "dielectric-dependent hybrid": -0.17, "methods_agree_on_the_sign": "yes"}}, "wholly_in_r²SCAN+rVV10": {"method": "The same structure and force constants, with r²SCAN+rVV10's own optical permittivity and Born charges, from finite fields on a k-mesh of their own. In tests in PBEsol, such meshes made the optical permittivity 2 to 3% too low.", "static_permittivity_along_a_b_c": [37.3, 37.3, 25.0], "optical_permittivity_along_a_b_c": [4.07, 4.07, 4.02]}, "r²SCAN+rVV10_structure": {"cell_A": [[4.157, 4.157, 0.0], [4.157, -4.157, 0.0], [0.0, 0.0, -8.051]], "fractional_positions": {"Sr": "0.9944 0.9780 0.5000; 0.0056 0.0220 0.0000; 0.5056 0.4780 0.5000; 0.4944 0.5220 0.0000", "Hf": "0.0000 0.5000 0.7500; 0.0000 0.5000 0.2500; 0.5000 0.0000 0.7500; 0.5000 0.0000 0.2500", "O": "0.0746 0.5140 0.5000; 0.9254 0.4860 0.0000; 0.2724 0.2726 0.7882; 0.4254 0.0140 0.5000; 0.2724 0.2726 0.2118; 0.5746 0.9860 0.0000; 0.2276 0.7726 0.7882; 0.2276 0.7726 0.2118; 0.7724 0.2274 0.7118; 0.7276 0.7274 0.7118; 0.7724 0.2274 0.2882; 0.7276 0.7274 0.2882"}}, "run_times": ["a search with the learned potential PET-MAD, 2 runs (20 atoms): 61 to 84 s each on 16 vCPUs (AMD EPYC).", "PBEsol relaxation in VASP, 6 runs (20 atoms): 121 to 200 s each on 16 vCPUs (AMD EPYC, Intel Xeon).", "PBEsol forces on displaced atoms in VASP, 4 runs (20 atoms): 451 to 791 s each on 16 vCPUs (AMD EPYC, Intel Xeon).", "r²SCAN+rVV10 relaxation in VASP, 2 runs (20 atoms): 606 to 967 s each on 16 vCPUs (AMD EPYC).", "PBEsol permittivity and Born charges by perturbation theory in VASP, 3 runs (20 atoms): 415 to 544 s each on 16 vCPUs (AMD EPYC, Intel Xeon).", "r²SCAN+rVV10 forces on displaced atoms in VASP, 4 runs (20 atoms): 690 to 957 s each on 16 vCPUs (AMD EPYC, Intel Xeon).", "r²SCAN+rVV10 relaxation under constant forces in VASP (20 atoms): 536 s on 16 vCPUs (AMD EPYC).", "r²SCAN+rVV10 levels on a fine mesh in VASP (20 atoms): 305 s on 16 vCPUs (Intel Xeon).", "PBEsol relaxation under constant forces in VASP (20 atoms): 117 s on 16 vCPUs (Intel Xeon).", "PBEsol levels on a fine mesh in VASP, 3 runs (20 atoms): 170 to 229 s each on 16 vCPUs (AMD EPYC, Intel Xeon).", "LDA relaxation in VASP, 2 runs (20 atoms): 204 to 301 s each on 16 vCPUs (AMD EPYC).", "LDA forces on displaced atoms in VASP, 4 runs (20 atoms): 120 to 584 s each on 16 vCPUs (AMD EPYC, Intel Xeon).", "LDA permittivity and Born charges by perturbation theory in VASP (20 atoms): 353 s on 16 vCPUs (Intel Xeon).", "LDA relaxation under constant forces in VASP (20 atoms): 136 s on 16 vCPUs (AMD EPYC).", "LDA levels on a fine mesh in VASP (20 atoms): 207 s on 16 vCPUs (AMD EPYC).", "HSE06 single point in VASP, 2 runs (20 atoms): 573 to 683 s each on 32 vCPUs (AMD EPYC).", "dielectric-dependent hybrid single point in VASP (20 atoms): 471 s on 32 vCPUs (AMD EPYC).", "r²SCAN+rVV10 permittivity and Born charges in finite fields in VASP (20 atoms): 866 s on 32 vCPUs (Intel Xeon)."]}